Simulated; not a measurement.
{"formula": "TiPd5P", "space_group": "P4/mmm", "property": "electric field gradients and quadrupole couplings", "method": {"name": "r²SCAN", "program": "dft", "known_error": "In our tests on 74 crystals, none a known magnet or with a U, 83 quadrupole couplings lay typically 10% from the measured ones, but small ones can be far off, and in four salts with nearly degenerate d orbitals Fe's Mössbauer splittings were mostly 1.6 to 3 times too large."}, "notes": ["The gradients are for atoms at rest. Vzz is the tensor's principal value of largest size. A coupling is the size of eQVzz/h, for the isotope's tabulated quadrupole moment Q (Stone, IAEA, INDC(NDS)-0833, 2021). A site's number counts its element's sites in the structure's order.", "The gradients are those of the magnetic state, whose order, uneven filling of the orbitals or slight distortion can give a site a gradient or an asymmetry that the structure's symmetry forbids. Where it makes a site's atoms differ, the largest is given. An NQR line leaves out the hyperfine field of that order, which would split it."], "caution": "Some of these results are doubtful; see the notes after them.", "structure": {"cell": {"a": 3.92, "c": 6.802}, "sites": [["Ti", "1a", 0, 0, 0], ["Pd", "1c", 0.5, 0.5, 0], ["Pd", "4i", 0, 0.5, 0.2883], ["P", "1d", 0.5, 0.5, 0.5]], "relaxed_in": "r²SCAN", "starting_structure": "a calculated one, made by putting other elements into a structure from the Materials Project or the Crystallography Open Database and relaxing it with the learned potential PET-OMat"}, "values": {"sites": {"Ti": {"Vzz_1e21_V_per_m2": 1.42, "asymmetry": 0.0, "Vzz_axis": "along c", "isotope": "49Ti", "quadrupole_coupling_size_MHz": 8.48, "highest_NQR_line_MHz": 1.82}, "Pd1": {"Vzz_1e21_V_per_m2": null}, "Pd2": {"Vzz_1e21_V_per_m2": null}, "P": {"Vzz_1e21_V_per_m2": 2.51, "asymmetry": 0.0}}}, "ground_state": {"method": "r²SCAN", "program": "dft", "energy_above_hull_meV_per_atom": 0, "magnetic_order": "antiferromagnetic"}, "notes_on_the_results": {"notes": ["In 10²¹ V/m², Vzz comes out as −4.54 (asymmetry 0.00) at Pd1 and −2.43 (asymmetry 0.55) at Pd2. That isn't given as a value, since it's what is left of large parts that cancel, on which our codes have disagreed.", "At P, a coarser mesh of k-points may change the gradient by up to a quarter, or by 0.04 × 10²¹ V/m² where it is small.", "The remaining notes are on the crystal's structure and ground state.", "DFT often gives a metal weak moments that the real one lacks, so this one's may not be real."]}, "run_times": {"this_property": ["r²SCAN single point with electric field gradients, 2 runs (14 atoms, spin-polarised): 43 s (512 k-points) and 64 s (864 k-points) on 16 vCPUs (AMD EPYC)."]}}